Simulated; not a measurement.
{"material": "amorphous SiO₂/largely crystalline HfO₂ with an oxide layer of Tc, at 10.9×10¹⁴ cations/cm²", "family": "thinner and thicker dipole layers between amorphous silica and largely crystalline hafnia", "design": {"dopant": "Tc", "codopant": null, "share": 50, "cations": 12}, "added_cations_1e14_per_cm2": {"Tc": 10.88}, "method": "Learned potentials made this structure. NEP89 quenched the two films, and PET-MAD relaxed them, and then, with every mass set to 25 u, melted the middle of the stack at 5000 K, held it at 3200 K for 4.5 ps, cooled it to 1400 K in 9 ps and then to 100 K, and relaxed it. r²SCAN at 500 eV (PAW, Γ point, dipole correction) then relaxed it for up to 12 steps, towards 0.12 eV/Å. Atoms tagged 0 stayed where the potentials put them, and those tagged 2 moved as one body. The undoped stacks' and crystalline oxides' values were calculated beforehand in the DFT code, with the same PAW files. A threshold shift is the vacuum step of a blank, which is the same stack with a layer of HfO₂, less this stack's. In trials with Tc alone, at eight cations a cell, no chain of bonds joined the silica to the hafnia in 8 of 11 cells. The shift of such a cell is that of two separate faces with the oxide between them, and not of a bonded gate stack. The blank's layer has as many cations as this one. What HSE06 adds to the blank is taken from a blank with eight. No cell was tested for whether bonds still join the silica to the hafnia.", "check_against_measurements": "At this dose the method failed its check. With La, Al and Y, mean shifts from the blank were 0.37 V off, where predicting no shift gives 0.29, though the three came out in the measured order. From the stack with no layer, which wasn't the check's zero, they were 0.20 V off. The measured values were interpolated or scaled from other doses, and the other elements and quantities are unchecked at this one. No measured shift was compared for Tc.", "limits": "There is no silicon channel, gate metal or fixed charge, and the layer was put at the interface by hand. The potentials have no explicit long-range electrostatics. PET-MAD's energies favour large dipoles more than r²SCAN's do, so it probably exaggerates differences between layers. The slab's free faces can set its gap. The melt's height is fixed by an assumed volume for each oxide, which the added thickness mostly repeats.", "note": "This is one small glass. Its step scatters from glass to glass by 0.6 to 1.2 V, depending on the layer, so only the mean of many is a prediction. A state's shares are as the DFT code divides it among the atoms, and another division would give other shares.", "zero_of_the_shifts": "The blank only adds HfO₂ to HfO₂, which should shift nothing, yet its vacuum step lies 0.41 ± 0.05 V from that of the stack with no layer, for an unknown cause. So the zero of these shifts is unsure by about that much, and those from the blank were mostly more negative than the measured ones.", "r2SCAN": {"vacuum_step_hafnia_less_silica_eV": -0.748, "slab_gap_eV": 0.955, "highest_filled_state_shares": {"O": 0.96, "Si": 0.0, "Hf": 0.04, "Tc": 0.0}, "lowest_empty_state_shares": {"O": 0.47, "Si": 0.01, "Hf": 0.0, "Tc": 0.52}, "threshold_shift_V": -2.043, "largest_force_left_eV_per_angstrom": 0.536, "dopants": {"Tc": {"effective_coordination_number": 3.89, "oxygen_bond_angstrom": 1.718, "share_of_its_oxygens_on_Si": 0.09, "share_of_its_oxygens_on_Hf": 0.21}}, "Si_O_Si_bridges": 46, "oxygens_on_one_Si": 4, "O_O_bonds": 0}, "structure_from_the_learned_potentials": {"cell_angstrom": [10.5, 10.5, 35.0], "elements": "O O O O O O Si O O O O Si O Si O O O O O O Si Si O O O Si O O Si Si O O Si O O O Si Si O O O Si O Si O Si O O O O O Si Si Si O O Si Si O Si O Si O Si O O O Si O O O Si O Hf Hf O O Hf O Hf Hf O O Hf O O Hf O O O O O Hf Hf Hf O O O O O O Hf O Hf O O O Hf O Hf O Hf Hf Hf O O Hf O O O O O O Hf O O O O O O O O Hf O O O Hf Hf O O Hf Hf O O O Tc O Tc O O O O O Tc O O O O O O O Tc Tc O O O O O Tc Tc O Tc Tc O O O O O O O O O O O O Tc O O O Tc O O O O O O O Tc", "tags": "011100101001001010101011100101000010110010110100011001110010010011011101122211221122222221111111222122221222111221111121211112221121122121222111111111111111111111111111111111111111111111111111111111", "positions_angstrom": [[5.513, 0.102, 5.433], [9.469, 0.675, 9.722], [10.437, 6.642, 11.952], [6.193, 6.964, 10.162], [1.048, 9.253, 6.197], [4.401, 6.578, 8.321], [4.32, 3.396, 9.544], [0.268, 1.223, 5.392], [1.518, 7.316, 16.702], [9.171, 1.807, 7.378], [7.974, 6.078, 5.264], [4.913, 1.46, 13.502], [6.774, 4.021, 6.242], [9.333, 6.546, 8.006], [8.01, 0.116, 12.124], [2.059, 8.61, 8.51], [1.732, 7.847, 10.855], [5.366, 3.629, 8.324], [9.351, 6.475, 9.6], [2.837, 3.448, 8.884], [5.122, 7.685, 9.226], [8.251, 4.642, 6.042], [4.37, 4.46, 10.789], [7.943, 6.615, 11.946], [1.586, 3.832, 14.481], [6.03, 10.327, 8.447], [4.247, 4.987, 6.279], [8.945, 8.751, 10.661], [10.263, 1.562, 8.53], [2.564, 8.908, 10.003], [8.074, 7.434, 7.451], [4.642, 2.486, 6.025], [9.298, 1.867, 5.758], [9.106, 3.44, 5.32], [6.842, 10.486, 9.86], [2.879, 0.58, 5.932], [6.992, 9.767, 13.091], [1.42, 6.345, 11.368], [4.71, 0.629, 7.906], [7.489, 8.835, 5.337], [3.663, 1.088, 12.55], [4.408, 0.924, 6.316], [1.316, 5.083, 10.331], [3.094, 1.33, 11.064], [7.22, 0.104, 7.394], [4.088, 5.146, 12.25], [5.75, 8.758, 8.21], [9.016, 5.047, 7.432], [2.831, 7.26, 6.376], [1.956, 2.507, 11.102], [2.442, 10.456, 10.48], [1.318, 0.357, 6.312], [1.547, 7.996, 7.103], [1.55, 3.544, 9.889], [2.672, 5.943, 12.315], [7.981, 1.993, 14.945], [7.268, 7.373, 6.017], [4.265, 6.544, 6.699], [5.796, 0.143, 13.729], [5.257, 3.793, 6.711], [1.049, 0.831, 7.849], [6.409, 7.068, 11.766], [5.643, 7.14, 6.057], [7.098, 10.354, 5.782], [4.378, 1.907, 10.223], [4.121, 8.517, 10.178], [0.276, 7.023, 7.385], [8.351, 10.281, 10.534], [5.343, 6.128, 12.52], [0.232, 2.963, 9.176], [8.124, 0.929, 5.12], [9.18, 7.169, 11.054], [2.417, 2.7, 22.252], [0.411, 1.773, 29.449], [0.412, 7.028, 29.448], [5.664, 2.926, 29.871], [8.271, 5.204, 18.71], [3.794, 10.039, 21.996], [9.165, 8.177, 29.872], [9.162, 9.613, 28.344], [8.89, 8.404, 24.22], [9.154, 9.665, 26.182], [2.156, 8.175, 29.874], [7.411, 7.029, 29.453], [7.411, 0.523, 27.863], [3.911, 0.523, 27.861], [2.162, 4.362, 28.351], [5.662, 8.177, 29.88], [9.162, 5.735, 29.821], [1.661, 1.71, 25.323], [7.482, 9.939, 24.221], [9.527, 1.707, 25.724], [6.084, 6.155, 22.717], [8.993, 4.192, 22.366], [5.704, 8.813, 24.221], [6.857, 2.184, 24.832], [7.415, 3.25, 28.056], [3.912, 5.775, 27.866], [0.415, 5.766, 27.868], [5.278, 6.869, 24.502], [0.413, 3.24, 28.059], [3.911, 7.026, 29.452], [5.659, 0.485, 29.818], [2.16, 9.61, 28.342], [5.061, 4.395, 23.329], [0.411, 8.49, 28.049], [2.164, 5.733, 29.822], [5.663, 4.366, 28.347], [7.328, 7.703, 23.131], [3.981, 4.411, 25.157], [5.122, 8.644, 22.303], [5.661, 9.614, 28.348], [9.165, 4.364, 28.35], [7.535, 5.435, 25.726], [5.577, 2.78, 20.237], [2.145, 4.251, 26.136], [3.692, 0.667, 25.698], [4.211, 2.474, 24.955], [2.16, 2.922, 29.879], [9.53, 8.818, 22.045], [3.912, 3.248, 28.062], [2.356, 8.069, 22.922], [2.037, 4.994, 20.798], [7.662, 0.717, 25.772], [7.645, 5.078, 23.74], [9.16, 0.483, 29.816], [3.912, 8.497, 28.063], [0.411, 0.516, 27.864], [0.145, 9.693, 23.988], [9.17, 4.415, 26.239], [7.41, 5.776, 27.868], [4.281, 2.015, 14.886], [5.948, 2.575, 23.146], [9.162, 2.925, 29.876], [5.66, 5.735, 29.82], [5.005, 1.063, 22.352], [7.412, 1.779, 29.445], [0.35, 3.344, 25.537], [7.411, 8.497, 28.062], [2.16, 0.48, 29.815], [3.91, 1.775, 29.447], [0.439, 0.17, 25.717], [10.355, 3.884, 23.764], [0.599, 0.448, 17.97], [7.983, 7.805, 19.84], [10.405, 10.325, 22.044], [10.355, 3.197, 21.036], [5.677, 1.345, 19.362], [6.273, 8.601, 12.229], [6.906, 4.514, 14.789], [3.267, 6.355, 18.714], [9.658, 1.16, 22.728], [5.193, 7.738, 15.092], [8.604, 6.251, 19.987], [7.382, 5.505, 21.181], [8.69, 3.668, 12.869], [9.812, 5.812, 21.258], [5.614, 10.108, 26.076], [3.11, 8.554, 20.45], [2.565, 5.428, 23.771], [5.413, 7.935, 19.052], [1.788, 6.956, 24.071], [1.477, 0.753, 16.471], [8.784, 9.764, 17.625], [7.676, 9.068, 14.405], [2.626, 10.063, 16.236], [5.692, 4.61, 26.199], [9.028, 2.053, 17.928], [4.107, 7.25, 19.85], [7.449, 3.199, 13.897], [2.21, 9.877, 26.278], [0.383, 6.236, 17.33], [3.125, 3.534, 15.063], [5.34, 1.746, 17.776], [1.075, 4.704, 17.544], [0.408, 0.73, 15.181], [7.601, 2.833, 22.128], [8.1, 7.27, 25.606], [3.997, 4.093, 13.475], [7.347, 0.669, 19.481], [4.699, 6.184, 21.136], [3.909, 9.983, 24.104], [6.032, 9.718, 16.783], [3.636, 4.69, 16.13], [6.012, 2.538, 12.898], [6.542, 8.455, 15.791], [1.658, 10.454, 21.878], [9.65, 6.084, 16.195], [2.318, 2.317, 16.455], [1.632, 3.359, 20.894], [9.93, 0.21, 20.271], [4.468, 0.234, 19.945], [7.323, 7.304, 16.718], [2.183, 2.534, 19.52], [0.031, 6.91, 24.071], [10.254, 6.859, 18.901], [2.317, 7.405, 25.589], [9.123, 0.546, 18.644]]}, "structure_after_r2SCAN": {"cell_angstrom": [10.5, 10.5, 35.0], "elements": "O O O O O O Si O O O O Si O Si O O O O O O Si Si O O O Si O O Si Si O O Si O O O Si Si O O O Si O Si O Si O O O O O Si Si Si O O Si Si O Si O Si O Si O O O Si O O O Si O Hf Hf O O Hf O Hf Hf O O Hf O O Hf O O O O O Hf Hf Hf O O O O O O Hf O Hf O O O Hf O Hf O Hf Hf Hf O O Hf O O O O O O Hf O O O O O O O O Hf O O O Hf Hf O O Hf Hf O O O Tc O Tc O O O O O Tc O O O O O O O Tc Tc O O O O O Tc Tc O Tc Tc O O O O O O O O O O O O Tc O O O Tc O O O O O O O Tc", "tags": "011100101001001010101011100101000010110010110100011001110010010011011101122211221122222221111111222122221222111221111121211112221121122121222111111111111111111111111111111111111111111111111111111111", "positions_angstrom": [[5.513, 0.102, 5.433], [9.487, 0.642, 9.687], [10.45, 6.633, 11.953], [6.218, 7.017, 10.173], [1.048, 9.253, 6.197], [4.401, 6.578, 8.321], [4.322, 3.403, 9.539], [0.268, 1.223, 5.392], [1.991, 7.414, 16.602], [9.171, 1.807, 7.378], [7.974, 6.078, 5.264], [5.059, 1.482, 13.409], [6.774, 4.021, 6.242], [9.333, 6.546, 8.006], [8.077, 0.173, 12.071], [2.059, 8.61, 8.51], [1.747, 7.828, 10.852], [5.366, 3.629, 8.324], [9.366, 6.469, 9.596], [2.837, 3.448, 8.884], [5.126, 7.688, 9.226], [8.251, 4.642, 6.042], [4.4, 4.497, 10.754], [7.96, 6.584, 11.93], [1.9, 4.112, 14.699], [6.03, 10.327, 8.447], [4.247, 4.987, 6.279], [8.949, 8.736, 10.665], [10.263, 1.562, 8.53], [2.567, 8.904, 10.007], [8.074, 7.434, 7.451], [4.642, 2.486, 6.025], [9.298, 1.867, 5.758], [9.106, 3.44, 5.32], [6.848, 10.471, 9.857], [2.879, 0.58, 5.932], [7.127, 9.819, 13.088], [1.432, 6.331, 11.372], [4.71, 0.629, 7.906], [7.489, 8.835, 5.337], [3.756, 1.077, 12.541], [4.408, 0.924, 6.316], [1.326, 5.069, 10.336], [3.129, 1.323, 11.074], [7.22, 0.104, 7.394], [4.118, 5.172, 12.214], [5.75, 8.758, 8.21], [9.016, 5.047, 7.432], [2.831, 7.26, 6.376], [1.99, 2.501, 11.118], [2.464, 10.452, 10.492], [1.318, 0.357, 6.312], [1.547, 7.996, 7.103], [1.559, 3.528, 9.903], [2.676, 5.911, 12.322], [8.42, 2.09, 14.356], [7.268, 7.373, 6.017], [4.265, 6.544, 6.699], [5.937, 0.182, 13.746], [5.257, 3.793, 6.711], [1.049, 0.831, 7.849], [6.443, 7.097, 11.777], [5.643, 7.14, 6.057], [7.098, 10.354, 5.782], [4.392, 1.917, 10.214], [4.123, 8.512, 10.18], [0.276, 7.023, 7.385], [8.37, 10.268, 10.499], [5.322, 6.207, 12.505], [0.238, 2.948, 9.196], [8.124, 0.929, 5.12], [9.194, 7.152, 11.052], [2.947, 2.812, 22.367], [1.07, 1.707, 29.376], [1.07, 6.962, 29.374], [6.323, 2.86, 29.797], [8.543, 5.463, 18.556], [4.485, 10.241, 21.843], [9.824, 8.112, 29.799], [9.821, 9.547, 28.27], [9.48, 8.299, 24.219], [9.834, 9.607, 26.068], [2.815, 8.11, 29.8], [8.07, 6.964, 29.379], [8.07, 0.458, 27.789], [4.569, 0.458, 27.787], [2.82, 4.296, 28.277], [6.321, 8.111, 29.806], [9.821, 5.67, 29.748], [2.3, 1.679, 25.213], [8.185, 9.924, 24.132], [10.184, 1.669, 25.64], [6.676, 6.154, 22.652], [9.588, 4.278, 22.218], [6.33, 8.92, 24.027], [7.557, 2.166, 24.74], [8.074, 3.184, 27.983], [4.57, 5.709, 27.792], [1.073, 5.701, 27.794], [5.784, 7.033, 24.292], [1.072, 3.175, 27.985], [4.57, 6.96, 29.378], [6.317, 0.42, 29.744], [2.819, 9.545, 28.269], [5.65, 4.447, 23.271], [1.07, 8.425, 27.976], [2.823, 5.668, 29.749], [6.322, 4.301, 28.273], [7.967, 7.695, 23.076], [4.588, 4.4, 25.105], [5.877, 8.94, 22.083], [6.32, 9.548, 28.275], [9.824, 4.298, 28.276], [8.196, 5.319, 25.677], [5.972, 3.137, 20.094], [2.77, 4.21, 26.046], [4.352, 0.673, 25.618], [4.876, 2.481, 24.896], [2.818, 2.857, 29.805], [10.22, 8.932, 21.794], [4.571, 3.183, 27.988], [3.045, 8.09, 22.799], [2.629, 5.113, 20.888], [8.315, 0.688, 25.693], [8.222, 5.048, 23.672], [9.819, 0.417, 29.743], [4.571, 8.432, 27.99], [1.07, 0.451, 27.791], [0.898, 9.673, 23.914], [9.832, 4.34, 26.168], [8.069, 5.71, 27.795], [4.556, 2.104, 14.812], [6.632, 2.676, 23.09], [9.821, 2.86, 29.802], [6.318, 5.67, 29.747], [5.659, 1.276, 22.154], [8.071, 1.714, 29.372], [0.984, 3.332, 25.401], [8.069, 8.432, 27.988], [2.819, 0.415, 29.741], [4.569, 1.71, 29.373], [1.116, 0.177, 25.741], [10.914, 3.923, 23.665], [1.552, 0.481, 18.105], [8.496, 7.96, 19.876], [11.146, 10.292, 22.208], [11.0, 3.248, 20.966], [6.111, 1.752, 19.169], [6.387, 8.613, 12.311], [7.42, 4.605, 14.044], [3.778, 6.472, 18.71], [10.275, 1.17, 22.571], [5.808, 7.878, 15.623], [9.091, 6.39, 19.852], [7.946, 5.572, 21.108], [8.775, 3.428, 11.959], [10.352, 5.844, 21.049], [6.255, 10.133, 25.925], [3.81, 8.778, 20.302], [3.159, 5.433, 23.704], [6.027, 7.938, 18.846], [2.4, 6.978, 23.912], [2.418, 0.721, 16.66], [9.547, 10.289, 17.519], [7.98, 9.247, 14.363], [3.793, 10.252, 16.682], [6.328, 4.596, 26.102], [10.125, 2.402, 18.102], [4.716, 7.391, 19.739], [7.738, 3.16, 13.259], [2.884, 9.856, 26.193], [0.916, 6.287, 17.255], [3.453, 3.656, 15.116], [5.734, 2.182, 17.607], [1.71, 4.842, 17.635], [1.457, 0.306, 15.338], [8.201, 2.916, 21.949], [8.754, 7.172, 25.563], [4.133, 4.071, 13.4], [7.87, 1.19, 19.271], [5.282, 6.396, 21.091], [4.53, 10.115, 23.924], [6.78, 10.098, 16.922], [4.145, 4.851, 16.024], [6.126, 2.476, 12.635], [7.188, 8.755, 15.988], [2.274, 10.58, 21.666], [10.233, 5.936, 16.11], [2.847, 2.496, 16.533], [2.274, 3.466, 20.945], [10.453, 0.386, 20.132], [5.028, 0.532, 19.726], [8.272, 7.78, 16.81], [2.96, 2.661, 19.619], [0.629, 6.956, 23.789], [10.671, 6.967, 18.758], [2.805, 7.429, 25.463], [9.63, 0.93, 18.728]]}, "run_times": ["melt and quench of 2 cells with the learned potential PET-MAD, 64 runs (198 atoms): 2,517 to 8,341 s each on 4 vCPUs (AMD EPYC, Intel Xeon).", "r²SCAN relaxation, 91 runs (198 atoms): 390 to 1,770 s each on 16 vCPUs (AMD EPYC, Intel Xeon).", "HSE06 single point (198 atoms): 1,706 s on 16 vCPUs (AMD EPYC).", "r²SCAN relaxation, 2 runs (198 atoms): 1,779 to 1,845 s each on 16 vCPUs (AMD EPYC, Intel Xeon)."]}